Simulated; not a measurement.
{"material": "amorphous Ba₀.₇Ta₀.₃O₁.₄₅ on Si₃Ge", "family": "amorphous insulators on silicon, germanium and other cubic channels", "design": {"channel": "Si3Ge", "host": "Ba", "guest": "Ta", "share": 0.3, "nitrogen": 0}, "what": "one periodic stack of amorphous Ba₀.₇Ta₀.₃O₁.₄₅ and Si₃Ge(001), with two interfaces", "formula": "Ba28Ta12Ge24O74Si64", "method": "A stack is periodic, with two abrupt interfaces on Si₃Ge(001), and has no native oxide, interlayer, hydrogen or fixed charge. The insulator has just enough extra anions to take the electrons of the faces' cut bonds. The channel is an unstrained, ordered cell of eight atoms, and not a random alloy. The insulator was melted and quenched between the faces by the learned potential PET-MAD, with every mass set to 25 u, under restraints that keep the channel whole, its back bonds free of anions, the anions apart and the film unpolarised. Then r²SCAN relaxed it for up to about eight steps at one k-point, with the channel's inner planes held, and lined up the two sides by the potentials at their atoms. The insulator's edges are medians over 6 cells of the glass alone, which PET-MAD quenched and r²SCAN relaxed. They are from PBE0 with 1/ε∞ of exact exchange, in one snapshot of PET-MAD's zero-point and 300 K vibrations. The channel's edges are HSE06's at r²SCAN's lattice, with the valence edge raised as spin–orbit coupling raises r²SCAN's. The code is our DFT code, but for the channel's lattice and spin–orbit shift and the glass's ε∞, which are VASP's.", "check_against_measurements": {"summary": "This method failed its check, against internal photoemission from one group on 12 channels and photoemission from seven groups on silicon. Between channels, a change in the insulator's conduction edge over the channel's valence edge was 0.68 eV off (root mean square), where 0.5 was allowed and predicting no change gives 0.70. A change of insulator was 0.69 eV off for electrons, against 0.64, and 0.87 for holes, against 0.92. Without silica, both were about twice as far off as predicting no change. Against internal photoemission, the conduction edges of insulators other than silica lay 0.5 eV too low on silicon, on average, and 0.5 eV too high on germanium. Barriers for holes were 0.7 eV too high on average, and Al₂O₃'s and HfO₂'s on silicon 0.9 to 2.3 eV too high. Nine of the alloy channels weren't compared, SiGe among them. The channel's gap, which the barrier for electrons subtracts, is unchecked, as are the density, the permittivity and the bonds.", "properties": {}}, "caveats": ["The potential feels no long-range field, and it sets where the ions near the interface end up, and so the interface's dipole. Melting eight pairs again in r²SCAN moved their mean barriers by up to 0.7 eV, and the standard errors leave that out.", "A stack has a gap if r²SCAN gives it over 0.3 eV at its one k-point. The others are averaged in, and the mean is unsound if they are the majority.", "By our own rule, a cell is partly crystallised if its cations' strongest Bragg peak is over half a perfect crystal's. Glassy ones have 0.15 to 0.4 of it, and some lie between.", "The hybrid's gaps of these glasses can miss those of real films by about 2 eV either way. Silica's is 9.9 eV against a measured 8.9 (Afanas'ev and Stesmans, 2000)."], "this_stack": {"electron_barrier_ev": 0.915, "hole_barrier_ev": 3.279, "r2scan_gap_at_one_k_point_ev": 1.074}, "mean_of_all_stacks": {"electron_barrier_ev": 1.766, "hole_barrier_ev": 2.428, "percent_with_a_gap": 80.0}, "partly_crystallised": false, "strongest_bragg_peak_of_the_cations": 0.37, "mean_atom_of_the_channel_faces": {"bonds_to_insulator_anions": 2.0, "bonds_to_insulator_cations": 0.0, "bonds_along_the_face": 0.0, "share_with_under_four_bonds": 0.0}, "largest_force_left_ev_angstrom": 0.139, "quench_ps": 13.8, "structure_from_learned_potential": {"lattice_angstrom": [[10.99, 0.0, 0.0], [0.0, 10.99, 0.0], [0.0, 0.0, 37.214]], "sites_fractional": [["Si", 0.9741, 0.9878, 0.3714], ["Si", 0.2662, 0.2748, 0.3704], ["Si", 0.0215, 0.5233, 0.3722], ["Si", 0.2308, 0.7271, 0.3722], ["Si", 0.5178, 0.0239, 0.3675], ["Si", 0.7331, 0.2283, 0.366], ["Si", 0.4764, 0.4837, 0.3671], ["Si", 0.7745, 0.7703, 0.3691], ["Ge", 0.1184, 0.3752, 0.3341], ["Si", 0.3724, 0.1308, 0.3333], ["Ge", 0.1212, 0.8733, 0.3363], ["Si", 0.3717, 0.6291, 0.3324], ["Ge", 0.6235, 0.3758, 0.3324], ["Si", 0.8776, 0.1249, 0.331], ["Ge", 0.6217, 0.8703, 0.3331], ["Si", 0.8842, 0.6304, 0.3337], ["Si", 0.0002, 0.2502, 0.2954], ["Ge", 0.2484, 0.9996, 0.297], ["Si", 0.0021, 0.7523, 0.2954], ["Ge", 0.2483, 0.4995, 0.2954], ["Si", 0.4983, 0.2497, 0.2949], ["Ge", 0.7492, 0.9985, 0.2948], ["Si", 0.498, 0.7485, 0.2955], ["Ge", 0.7543, 0.5045, 0.2964], ["Si", 0.1236, 0.1264, 0.2584], ["Si", 0.3764, 0.3736, 0.2584], ["Si", 0.1236, 0.6264, 0.2584], ["Si", 0.3764, 0.8736, 0.2584], ["Si", 0.6236, 0.1264, 0.2584], ["Si", 0.8764, 0.3736, 0.2584], ["Si", 0.6236, 0.6264, 0.2584], ["Si", 0.8764, 0.8736, 0.2584], ["Si", 0.9986, 0.0014, 0.2223], ["Si", 0.2514, 0.2486, 0.2223], ["Si", 0.9986, 0.5014, 0.2223], ["Si", 0.2514, 0.7486, 0.2223], ["Si", 0.4986, 0.0014, 0.2223], ["Si", 0.7514, 0.2486, 0.2223], ["Si", 0.4986, 0.5014, 0.2223], ["Si", 0.7514, 0.7486, 0.2223], ["Ge", 0.1236, 0.3736, 0.1854], ["Si", 0.3764, 0.1264, 0.1854], ["Ge", 0.1236, 0.8736, 0.1854], ["Si", 0.3764, 0.6264, 0.1854], ["Ge", 0.6236, 0.3736, 0.1854], ["Si", 0.8764, 0.1264, 0.1854], ["Ge", 0.6236, 0.8736, 0.1854], ["Si", 0.8764, 0.6264, 0.1854], ["Si", 0.9986, 0.2486, 0.1477], ["Ge", 0.2514, 0.0014, 0.1477], ["Si", 0.9986, 0.7486, 0.1477], ["Ge", 0.2514, 0.5014, 0.1477], ["Si", 0.4986, 0.2486, 0.1477], ["Ge", 0.7514, 0.0014, 0.1477], ["Si", 0.4986, 0.7486, 0.1477], ["Ge", 0.7514, 0.5014, 0.1477], ["Si", 0.1236, 0.1264, 0.1107], ["Si", 0.3764, 0.3736, 0.1107], ["Si", 0.1236, 0.6264, 0.1107], ["Si", 0.3764, 0.8736, 0.1107], ["Si", 0.6236, 0.1264, 0.1107], ["Si", 0.8764, 0.3736, 0.1107], ["Si", 0.6236, 0.6264, 0.1107], ["Si", 0.8764, 0.8736, 0.1107], ["Si", 0.998, 0.0012, 0.0739], ["Si", 0.2507, 0.2483, 0.0745], ["Si", 0.9984, 0.5008, 0.0759], ["Si", 0.2465, 0.7514, 0.0745], ["Si", 0.4993, 0.0009, 0.0752], ["Si", 0.7497, 0.2508, 0.0743], ["Si", 0.4961, 0.5027, 0.0744], ["Si", 0.7501, 0.7499, 0.0747], ["Ge", 0.1156, 0.3674, 0.0391], ["Si", 0.3773, 0.1258, 0.0385], ["Ge", 0.1169, 0.8726, 0.0363], ["Si", 0.3703, 0.6258, 0.0383], ["Ge", 0.6193, 0.3766, 0.0378], ["Si", 0.8735, 0.1243, 0.0374], ["Ge", 0.6213, 0.8718, 0.0379], ["Si", 0.8758, 0.6252, 0.0397], ["Si", 0.9762, 0.2644, 0.0009], ["Ge", 0.2695, 0.9825, 0.0005], ["Si", 0.0038, 0.7298, 0.0004], ["Ge", 0.2223, 0.5125, 0.0015], ["Si", 0.5131, 0.2355, 0.0022], ["Ge", 0.7283, 0.0168, 0.9992], ["Si", 0.4806, 0.7625, 0.0026], ["Ge", 0.7632, 0.4909, 0.0003], ["O", 0.8754, 0.369, 0.9916], ["Ba", 0.6688, 0.2646, 0.5267], ["Ba", 0.4101, 0.8977, 0.5614], ["O", 0.3998, 0.5338, 0.8474], ["Ta", 0.0671, 0.6199, 0.7404], ["O", 0.6362, 0.4095, 0.7764], ["Ba", 0.6257, 0.194, 0.9178], ["O", 0.4714, 0.451, 0.7178], ["O", 0.6312, 0.1202, 0.3736], ["O", 0.1842, 0.3211, 0.8425], ["O", 0.6604, 0.6118, 0.8667], ["O", 0.3775, 0.2722, 0.76], ["O", 0.0896, 0.8013, 0.8253], ["Ba", 0.3555, 0.423, 0.5791], ["Ta", 0.1836, 0.1366, 0.5998], ["O", 0.4312, 0.1645, 0.6887], ["O", 0.137, 0.1583, 0.488], ["O", 0.106, 0.1017, 0.8817], ["Ba", 0.17, 0.5487, 0.825], ["O", 0.2831, 0.7815, 0.4089], ["O", 0.2182, 0.0999, 0.7357], ["Ta", 0.0485, 0.2291, 0.8541], ["O", 0.5752, 0.4771, 0.5527], ["Ba", 0.3103, 0.6954, 0.9352], ["O", 0.6168, 0.1353, 0.9913], ["O", 0.2307, 0.0386, 0.5537], ["O", 0.028, 0.0762, 0.5986], ["O", 0.1355, 0.8167, 0.9022], ["O", 0.3604, 0.3143, 0.5099], ["Ba", 0.0038, 0.9988, 0.5305], ["O", 0.6006, 0.0203, 0.5498], ["O", 0.0837, 0.7965, 0.7292], ["Ba", 0.0714, 0.9817, 0.7813], ["O", 0.2007, 0.2595, 0.5645], ["O", 0.6072, 0.7637, 0.5429], ["O", 0.4496, 0.7744, 0.8832], ["O", 0.672, 0.2535, 0.851], ["Ta", 0.51, 0.6626, 0.8502], ["O", 0.6478, 0.8694, 0.4783], ["Ba", 0.998, 0.9968, 0.939], ["O", 0.7998, 0.0465, 0.5023], ["O", 0.7562, 0.8458, 0.6811], ["Ba", 0.9825, 0.4811, 0.9339], ["O", 0.7964, 0.3411, 0.4824], ["O", 0.6739, 0.2736, 0.7128], ["O", 0.8349, 0.871, 0.5539], ["O", 0.9672, 0.4727, 0.409], ["O", 0.0673, 0.4934, 0.7076], ["O", 0.9488, 0.332, 0.8802], ["Ba", 0.5115, 0.758, 0.4307], ["O", 0.8633, 0.8881, 0.3798], ["Ta", 0.3746, 0.0851, 0.7586], ["Ta", 0.5466, 0.3237, 0.7427], ["Ba", 0.2126, 0.9481, 0.686], ["O", 0.2417, 0.4741, 0.9558], ["Ta", 0.9023, 0.8365, 0.7066], ["O", 0.4643, 0.29, 0.9655], ["O", 0.4812, 0.984, 0.4075], ["O", 0.7253, 0.719, 0.4064], ["O", 0.3768, 0.6469, 0.5482], ["O", 0.5169, 0.526, 0.4067], ["O", 0.7578, 0.9883, 0.9538], ["O", 0.7791, 0.2634, 0.4053], ["Ba", 0.2539, 0.0144, 0.4304], ["O", 0.2272, 0.6083, 0.7592], ["O", 0.2319, 0.0248, 0.9571], ["O", 0.5154, 0.5837, 0.481], ["Ba", 0.7328, 0.0883, 0.8152], ["Ba", 0.7399, 0.0185, 0.4347], ["O", 0.3711, 0.3809, 0.3774], ["Ta", 0.014, 0.7795, 0.8693], ["Ba", 0.2498, 0.337, 0.705], ["Ba", 0.7415, 0.4881, 0.4342], ["O", 0.1103, 0.6322, 0.9879], ["O", 0.9363, 0.7774, 0.9653], ["Ba", 0.7204, 0.7517, 0.9283], ["O", 0.3738, 0.8581, 0.9894], ["O", 0.3246, 0.029, 0.6201], ["Ba", 0.8184, 0.9474, 0.621], ["O", 0.523, 0.7324, 0.8053], ["O", 0.4184, 0.9395, 0.7337], ["Ta", 0.703, 0.9193, 0.5241], ["O", 0.1351, 0.6163, 0.382], ["O", 0.9792, 0.6134, 0.8733], ["O", 0.3231, 0.0456, 0.8039], ["O", 0.5949, 0.043, 0.6398], ["Ba", 0.2661, 0.2455, 0.9336], ["O", 0.8819, 0.8792, 0.8782], ["O", 0.3702, 0.0548, 0.4944], ["Ba", 0.4369, 0.2923, 0.834], ["Ba", 0.3135, 0.9718, 0.8714], ["Ta", 0.2729, 0.167, 0.5166], ["Ba", 0.4424, 0.678, 0.7465], ["Ba", 0.7891, 0.4488, 0.8366], ["O", 0.9913, 0.9074, 0.6688], ["Ba", 0.6461, 0.0294, 0.7107], ["O", 0.8918, 0.6662, 0.7195], ["O", 0.984, 0.5478, 0.7788], ["O", 0.0092, 0.0414, 0.4104], ["Ta", 0.4545, 0.1326, 0.6403], ["O", 0.2269, 0.2417, 0.4109], ["O", 0.8674, 0.9511, 0.7425], ["Ba", 0.3481, 0.4354, 0.4496], ["O", 0.0369, 0.226, 0.9637], ["O", 0.9592, 0.1702, 0.8147], ["O", 0.5535, 0.1377, 0.7669], ["O", 0.2087, 0.2288, 0.6408], ["Ba", 0.9787, 0.2664, 0.443], ["O", 0.5304, 0.702, 0.9668], ["O", 0.4259, 0.1584, 0.8887], ["Ba", 0.8291, 0.4451, 0.726], ["O", 0.475, 0.2655, 0.6116], ["O", 0.7626, 0.5401, 0.9559], ["Ta", 0.5295, 0.6179, 0.5298]]}, "structure_after_r2scan": {"lattice_angstrom": [[10.99, 0.0, 0.0], [0.0, 10.99, 0.0], [0.0, 0.0, 37.214]], "sites_fractional": [["Si", 0.9765, 0.9864, 0.3701], ["Si", 0.2703, 0.2754, 0.3695], ["Si", 0.025, 0.5237, 0.3713], ["Si", 0.2342, 0.7264, 0.3714], ["Si", 0.5225, 0.0226, 0.3674], ["Si", 0.7363, 0.228, 0.3661], ["Si", 0.48, 0.4845, 0.3677], ["Si", 0.7738, 0.7708, 0.3683], ["Ge", 0.1208, 0.3746, 0.3339], ["Si", 0.376, 0.1299, 0.3335], ["Ge", 0.1241, 0.8728, 0.3358], ["Si", 0.376, 0.6293, 0.3328], ["Ge", 0.6261, 0.3766, 0.333], ["Si", 0.8796, 0.1256, 0.3309], ["Ge", 0.6231, 0.8711, 0.3323], ["Si", 0.8846, 0.63, 0.3338], ["Si", 0.0011, 0.2506, 0.295], ["Ge", 0.2505, 0.0009, 0.2966], ["Si", 0.0021, 0.7522, 0.2953], ["Ge", 0.2508, 0.5007, 0.2953], ["Si", 0.5001, 0.2509, 0.2952], ["Ge", 0.7509, 0.0, 0.2944], ["Si", 0.4987, 0.7488, 0.295], ["Ge", 0.7553, 0.505, 0.2961], ["Si", 0.1236, 0.1264, 0.2584], ["Si", 0.3764, 0.3736, 0.2584], ["Si", 0.1236, 0.6264, 0.2584], ["Si", 0.3764, 0.8736, 0.2584], ["Si", 0.6236, 0.1264, 0.2584], ["Si", 0.8764, 0.3736, 0.2584], ["Si", 0.6236, 0.6264, 0.2584], ["Si", 0.8764, 0.8736, 0.2584], ["Si", 0.9986, 0.0014, 0.2223], ["Si", 0.2514, 0.2486, 0.2223], ["Si", 0.9986, 0.5014, 0.2223], ["Si", 0.2514, 0.7486, 0.2223], ["Si", 0.4986, 0.0014, 0.2223], ["Si", 0.7514, 0.2486, 0.2223], ["Si", 0.4986, 0.5014, 0.2223], ["Si", 0.7514, 0.7486, 0.2223], ["Ge", 0.1236, 0.3736, 0.1854], ["Si", 0.3764, 0.1264, 0.1854], ["Ge", 0.1236, 0.8736, 0.1854], ["Si", 0.3764, 0.6264, 0.1854], ["Ge", 0.6236, 0.3736, 0.1854], ["Si", 0.8764, 0.1264, 0.1854], ["Ge", 0.6236, 0.8736, 0.1854], ["Si", 0.8764, 0.6264, 0.1854], ["Si", 0.9986, 0.2486, 0.1477], ["Ge", 0.2514, 0.0014, 0.1477], ["Si", 0.9986, 0.7486, 0.1477], ["Ge", 0.2514, 0.5014, 0.1477], ["Si", 0.4986, 0.2486, 0.1477], ["Ge", 0.7514, 0.0014, 0.1477], ["Si", 0.4986, 0.7486, 0.1477], ["Ge", 0.7514, 0.5014, 0.1477], ["Si", 0.1236, 0.1264, 0.1107], ["Si", 0.3764, 0.3736, 0.1107], ["Si", 0.1236, 0.6264, 0.1107], ["Si", 0.3764, 0.8736, 0.1107], ["Si", 0.6236, 0.1264, 0.1107], ["Si", 0.8764, 0.3736, 0.1107], ["Si", 0.6236, 0.6264, 0.1107], ["Si", 0.8764, 0.8736, 0.1107], ["Si", 0.9983, 0.0008, 0.0739], ["Si", 0.2511, 0.2484, 0.0744], ["Si", 0.9999, 0.4998, 0.0755], ["Si", 0.2476, 0.7499, 0.0742], ["Si", 0.5002, 0.0, 0.0747], ["Si", 0.7502, 0.2507, 0.0739], ["Si", 0.4963, 0.5024, 0.0742], ["Si", 0.7508, 0.7494, 0.0747], ["Ge", 0.1182, 0.3674, 0.0379], ["Si", 0.3771, 0.1262, 0.0382], ["Ge", 0.1172, 0.8718, 0.0362], ["Si", 0.3714, 0.6254, 0.0372], ["Ge", 0.6193, 0.3769, 0.0371], ["Si", 0.8748, 0.1234, 0.0368], ["Ge", 0.6237, 0.8709, 0.0372], ["Si", 0.8768, 0.6254, 0.0396], ["Si", 0.9772, 0.2641, 0.0003], ["Ge", 0.2687, 0.9829, 0.0007], ["Si", 0.0035, 0.7306, 0.0002], ["Ge", 0.2225, 0.5142, 0.9997], ["Si", 0.5141, 0.2339, 0.002], ["Ge", 0.7295, 0.0164, 0.9984], ["Si", 0.4812, 0.764, 0.0019], ["Ge", 0.7668, 0.4895, 0.0006], ["O", 0.8753, 0.367, 0.9903], ["Ba", 0.6783, 0.2593, 0.5236], ["Ba", 0.4504, 0.8837, 0.5756], ["O", 0.3998, 0.5339, 0.8304], ["Ta", 0.0614, 0.5908, 0.7393], ["O", 0.6201, 0.3894, 0.7708], ["Ba", 0.6215, 0.1877, 0.9183], ["O", 0.468, 0.4148, 0.7115], ["O", 0.634, 0.1208, 0.3747], ["O", 0.1975, 0.2983, 0.8279], ["O", 0.6408, 0.5918, 0.8686], ["O", 0.3763, 0.2472, 0.7586], ["O", 0.0751, 0.7833, 0.8218], ["Ba", 0.392, 0.4034, 0.5859], ["Ta", 0.2123, 0.1285, 0.5978], ["O", 0.4525, 0.1583, 0.6935], ["O", 0.1673, 0.1608, 0.4888], ["O", 0.1104, 0.1161, 0.8812], ["Ba", 0.1531, 0.5332, 0.8265], ["O", 0.2869, 0.7808, 0.4082], ["O", 0.2216, 0.0735, 0.7301], ["Ta", 0.0608, 0.2257, 0.8467], ["O", 0.5974, 0.4679, 0.554], ["Ba", 0.2992, 0.7103, 0.9368], ["O", 0.6181, 0.1346, 0.9905], ["O", 0.2662, 0.0251, 0.5563], ["O", 0.0512, 0.0861, 0.5985], ["O", 0.1214, 0.8241, 0.898], ["O", 0.4167, 0.2743, 0.5078], ["Ba", 0.0233, 0.0053, 0.5286], ["O", 0.6208, 0.012, 0.5506], ["O", 0.0835, 0.7663, 0.7272], ["Ba", 0.0706, 0.9612, 0.7769], ["O", 0.237, 0.2483, 0.5621], ["O", 0.633, 0.755, 0.5451], ["O", 0.4245, 0.7628, 0.878], ["O", 0.6843, 0.2418, 0.8507], ["Ta", 0.5049, 0.6569, 0.8468], ["O", 0.6694, 0.8576, 0.4792], ["Ba", 0.9958, 1.0, 0.9384], ["O", 0.8165, 0.0426, 0.5015], ["O", 0.7651, 0.8235, 0.6753], ["Ba", 0.9829, 0.4793, 0.9335], ["O", 0.8081, 0.3439, 0.4811], ["O", 0.6845, 0.2399, 0.7116], ["O", 0.8606, 0.8716, 0.5533], ["O", 0.973, 0.4713, 0.4084], ["O", 0.0623, 0.4642, 0.7063], ["O", 0.9829, 0.3578, 0.8677], ["Ba", 0.5096, 0.7549, 0.4337], ["O", 0.8659, 0.8867, 0.3788], ["Ta", 0.3741, 0.0602, 0.7563], ["Ta", 0.5437, 0.2872, 0.7371], ["Ba", 0.2279, 0.8992, 0.6854], ["O", 0.2402, 0.4791, 0.9533], ["Ta", 0.9076, 0.8099, 0.7023], ["O", 0.4656, 0.2864, 0.9647], ["O", 0.4886, 0.9787, 0.4076], ["O", 0.722, 0.7246, 0.4061], ["O", 0.4057, 0.6401, 0.5609], ["O", 0.5205, 0.5236, 0.4081], ["O", 0.756, 0.988, 0.9524], ["O", 0.7853, 0.2625, 0.4053], ["Ba", 0.2568, 0.0095, 0.4266], ["O", 0.2194, 0.5724, 0.7585], ["O", 0.2287, 0.0185, 0.9564], ["O", 0.5, 0.5841, 0.4869], ["Ba", 0.7439, 0.0607, 0.8204], ["Ba", 0.7474, 0.0099, 0.4329], ["O", 0.3737, 0.3823, 0.3776], ["Ta", 0.9985, 0.7834, 0.8661], ["Ba", 0.2447, 0.3114, 0.7055], ["Ba", 0.7524, 0.4896, 0.4319], ["O", 0.1078, 0.6322, 0.9862], ["O", 0.9365, 0.7815, 0.9651], ["Ba", 0.7208, 0.7456, 0.9297], ["O", 0.3763, 0.8627, 0.9892], ["O", 0.3262, 0.012, 0.6249], ["Ba", 0.8303, 0.9422, 0.6193], ["O", 0.5511, 0.7302, 0.8047], ["O", 0.419, 0.916, 0.7311], ["Ta", 0.7236, 0.9134, 0.5238], ["O", 0.1371, 0.6174, 0.3814], ["O", 0.9534, 0.6229, 0.875], ["O", 0.3125, 0.0163, 0.8001], ["O", 0.5716, 0.0043, 0.6409], ["Ba", 0.2657, 0.2425, 0.9349], ["O", 0.8709, 0.8939, 0.8698], ["O", 0.3756, 0.0176, 0.4904], ["Ba", 0.4476, 0.2829, 0.8299], ["Ba", 0.3055, 0.9726, 0.8702], ["Ta", 0.3081, 0.1435, 0.5152], ["Ba", 0.4489, 0.6065, 0.7551], ["Ba", 0.785, 0.4453, 0.8355], ["O", 0.0029, 0.8797, 0.6653], ["Ba", 0.6444, 0.99, 0.711], ["O", 0.8904, 0.6406, 0.7155], ["O", 0.9734, 0.5236, 0.7775], ["O", 0.0116, 0.0394, 0.4094], ["Ta", 0.4554, 0.126, 0.644], ["O", 0.231, 0.2411, 0.4103], ["O", 0.87, 0.9233, 0.7379], ["Ba", 0.3674, 0.4125, 0.4506], ["O", 0.0349, 0.2276, 0.9621], ["O", 0.9643, 0.1483, 0.8117], ["O", 0.5514, 0.1119, 0.7654], ["O", 0.2738, 0.2316, 0.6358], ["Ba", 0.99, 0.2642, 0.441], ["O", 0.5265, 0.7078, 0.9646], ["O", 0.4244, 0.1564, 0.8861], ["Ba", 0.8242, 0.4174, 0.7233], ["O", 0.5187, 0.2407, 0.6141], ["O", 0.765, 0.538, 0.9558], ["Ta", 0.5444, 0.6119, 0.5343]]}, "definitions": "The barrier for holes is the channel's valence edge less the insulator's, and that for electrons is the insulator's conduction edge less the channel's. By our own rule, the glass's valence edge passes over one filled level for every 20 anions, which in oxides usually puts it 0.2 to 0.7 eV under the highest, and with nitrogen can put it further. Its conduction edge passes over up to as many empty levels that are spread over fewer than ten atoms.", "run_times": ["r²SCAN and HSE06 on the channel's crystal in our DFT code (8 atoms): 120 s on 16 vCPUs (Intel Xeon).", "melt, quench and vibrations of the glass with PET-MAD, 6 runs (98 atoms): 1,213 to 2,174 s each on 4 vCPUs (AMD EPYC, Intel Xeon).", "r²SCAN relaxation of the glass in our DFT code, 6 runs (98 atoms): 298 to 1,382 s each on 16 vCPUs (Intel Xeon).", "levels of the glass in our DFT code, once with HSE06 and twice with dielectric-dependent PBE0, 6 runs (98 atoms): 363 to 659 s each on 16 vCPUs (AMD EPYC, Intel Xeon).", "melt and quench of the insulator on the channel with PET-MAD, 10 runs (202 atoms): 482 to 1,589 s each on 16 vCPUs (AMD EPYC, Intel Xeon).", "r²SCAN relaxation of the stack in our DFT code, 10 runs (202 atoms): 162 to 813 s each on 16 vCPUs (AMD EPYC, Intel Xeon)."]}